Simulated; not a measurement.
{"formula": "LaYO3", "space_group": "Pnma", "property": "a calculation that gave no result", "of": {"calculation": "band gap's change with temperature"}, "method": {"name": "the non-adiabatic theory of Allen, Heine and Cardona, with r²SCAN's electrons and harmonic phonons from displaced atoms in a supercell", "program": "VASP 6.6.1, and our DFT code for the ground state and the response to a field"}, "notes": ["The remaining notes are on the crystal's structure and ground state.", "The gap in r²SCAN is typically 20 to 30% too narrow, by our tests."], "structure": {"cell": {"a": 6.089, "b": 8.526, "c": 5.884}, "sites": [["La", "4c", 0.049, 0.25, 0.4843], ["Y", "4a", 0, 0, 0], ["O", "4c", 0.4405, 0.25, 0.6296], ["O", "8d", 0.1937, 0.569, 0.692]], "relaxed_in": "r²SCAN", "starting_structure": "a calculated one from the Materials Project"}, "ground_state": {"method": "r²SCAN", "program": "our DFT code", "energy_above_hull_meV_per_atom": 16, "magnetic_order": "none"}, "notes_on_the_results": {"notes": ["In VASP's runs for the vibrations, its electrons didn't reach self-consistency within our tolerance and number of steps."]}, "run_times": {"this_calculation": ["Our DFT code, r²SCAN single point, 5 runs (20 atoms): from 6 s (36 k-points) to 22 s (144 k-points) on 4 vCPUs (AMD EPYC), summing to 83 s.", "Our DFT code, r²SCAN DFPT permittivity and Born charges with their ground state (20 atoms, 36 k-points, further k-points of its own for the field's response): 12 s on 16 vCPUs (AMD EPYC).", "The learned potential PET-MAD, relaxation, and quasi-harmonic phonons in supercells (20-atom unit cell): 4.4 min on 4 vCPUs (Intel Xeon).", "Our DFT code, r²SCAN single point with band energies, 4 runs (20 atoms, 36 k-points): from 8 s (bands at 50 k-points) to 10 s (bands at 49 k-points) on 16 vCPUs, summing to 35 s.", "The learned potential PET-OMat, relaxation, and quasi-harmonic phonons in supercells (20-atom unit cell): 2.8 min on 4 vCPUs (Intel Xeon)."]}}